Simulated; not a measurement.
{"formula": "MnNp2Cl8", "space_group": "C2/m", "property": "Mössbauer parameters", "of": {"nucleus": "237Np"}, "method": {"name": "r²SCAN+rVV10", "program": "dft", "known_error": "In our tests its isomer shifts missed 6 measured ones by 6 mm/s on average, of a range of 92."}, "notes": ["The parameters are for atoms at rest. They are calculated with harder PAW data than usual. Velocities are for the γ ray of 59.54 keV. They are calculated without the U, on the structure and in the magnetic order that r²SCAN+U+rVV10 gave. The coupling is eQVzz, for the ground level's tabulated quadrupole moment Q of +3886 mb (Stone, IAEA, INDC(NDS)-0833, 2021).", "The isomer shift is against NpAl₂, from the density at the nucleus by a straight line that is fitted to the measured shifts of 6 sites. So few sites, of which only one is in a metal, make the known error itself unsure. The one of Np(VI) was missed by 16 mm/s when it was left out of the fit. We haven't compared this nucleus's calculated couplings with measured ones.", "Spin–orbit coupling is left out, which can move the gradients at and beside Np. In our tests it moved some heavy elements' by next to nothing, and Bi's in Bi₂Se₃ by over half.", "The gradients are those of the magnetic state, whose order, uneven filling of the orbitals or slight distortion can give a site a gradient or an asymmetry that the structure's symmetry forbids.", "The remaining notes are on the crystal's structure and ground state.", "A partly filled 5f shell has several states in r²SCAN, and a calculation can end in one that is up to 0.1 eV per atom above the lowest, with another gap and another ranking of the magnetic orders.", "The ground state's moments on neptunium are the spins alone, without the orbital moments that spin–orbit coupling brings. The real moments on neptunium, and their order, may be quite different, or they may vanish.", "r²SCAN puts the filled 5f levels of neptunium too high and the empty ones too low, so the real gap may be much wider than r²SCAN's, as it was by 1.5 to 2 eV in our tests of three dioxides.", "With spin–orbit coupling a gap in r²SCAN+U+rVV10 is usually too narrow, so it needn't be nearer the real one than the gap without.", "r²SCAN+U+rVV10 can choose the wrong magnetic order, or give one to a crystal that really has none."], "values": {"sites": {"Np": {"isomer_shift_mm_per_s": 31, "quadrupole_coupling_mm_per_s": null}}}, "structure": {"cell": {"a": 19.769, "b": 3.931, "c": 7.253, "beta": 94.21}, "sites": [["Mn", "2a", 0, 0, 0], ["Np", "4i", 0.3442, 0, 0.6761], ["Cl", "4i", 0.104, 0, 0.5313], ["Cl", "4i", 0.1285, 0, 0.0301], ["Cl", "4i", 0.2611, 0, 0.312], ["Cl", "4i", 0.4899, 0, 0.7716]], "relaxed_in": "r²SCAN+U+rVV10 (U = 1.7 eV on Mn)", "starting_structure": "a calculated one from the Alexandria database"}, "ground_state": {"method": "r²SCAN+U+rVV10", "program": "dft", "energy_above_hull_meV_per_atom": 48, "magnetic_order": "antiferromagnetic", "kind_of_order_is_decided_in_this_method": false}, "notes_on_the_results": {"notes": ["At Np the calculation gives a quadrupole coupling eQVzz of −35.71 mm/s, from Vzz = −18.3 along b and η = 0.44, with Vzz in 10²¹ V/m².", "No quadrupole coupling is given as a value, since the f shell may be partly filled, and this calculation can't be relied on for which of its orbitals are filled.", "No hyperfine field is given, since at Np it usually comes mostly from the 5f electrons' orbital moment, which needs spin–orbit coupling."]}, "run_times": {"this_property": ["r²SCAN+rVV10 single point, 2 runs (22 atoms, spin-polarised): 82 s (80 k-points) and 97 s (24 k-points) on 16 vCPUs (Intel Xeon).", "r²SCAN+rVV10 single point with electric field gradients (22 atoms, 80 k-points, spin-polarised, 800 eV cutoff): 6.6 min on 16 vCPUs (Intel Xeon).", "Together these used 2.6 vCPU-hours."]}}